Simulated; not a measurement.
{"formula": "Li4AlRuO6", "space_group": "C2", "property": "magnetocrystalline anisotropy and orbital moments", "method": {"name": "r²SCAN with spin–orbit coupling, in the projected form, by second variation", "program": "dft", "known_error": "On insulators with first-row d³ or high-spin d⁵ ions in our tests, it missed the measured anisotropy by up to 0.35 meV per magnetic atom. On eight of those in the DFT code, second variation missed by up to 0.13 meV, which was half of that crystal's measured value, and gave the wrong sign for one with a tiny anisotropy. r²SCAN has no unique form for spins that can tilt. On 60 random magnets with small cells, in the DFT code but with older PAW data and coarser k-meshes, the spin–orbit part in its multicollinear form, which we trust less, differed from the projected form's by a median of 21%, and had the other sign for 6. In the projected form, second variation came within 10% of self-consistent runs for 56 of the 58 of those that had both."}, "notes": ["These values belong to the calculated collinear order, which may well not be the real one, and another order would have others.", "With 4d and 5d ions we have set three insulators against measurements, whose sizes are uncertain by a factor of two or three. For SrRu₂O₆ and NaOsO₃ r²SCAN gave the measured easy axis, but a smaller size, by up to about five times, or fifteen with canting left out. For (NH₄)₂ReF₆, with rubidium standing in for its ammonium, it gave about twice the size that a powder's susceptibility suggests, and the other sign.", "The anisotropy is for 0 K, and includes the dipolar energy. We haven't tested the orbital moments against measurements.", "An element's sites are numbered as they come in the structure.", "The remaining notes are on the crystal's structure and ground state.", "A non-collinear magnetic order, of which none was calculated, may be lower.", "r²SCAN can choose the wrong magnetic order, or give one to a crystal that really has none."], "caution": "The crystal's structure or ground state is in some doubt; see the notes after the results.", "structure": {"cell": {"a": 4.993, "b": 8.633, "c": 5.037, "beta": 109.57}, "sites": [["Li", "2a", 0, 0, 0], ["Li", "2a", 0, 0.3192, 0], ["Li", "2a", 0, 0.6604, 0], ["Li", "2b", 0, 0.1593, 0.5], ["Al", "2b", 0, 0.8263, 0.5], ["Ru", "2b", 0, 0.4921, 0.5], ["O", "4c", 0.2204, 0.663, 0.7285], ["O", "4c", 0.2411, 0.8358, 0.2749], ["O", "4c", 0.2493, 0.98, 0.7255]], "relaxed_in": "r²SCAN", "starting_structure": "a calculated one from the Open Quantum Materials Database"}, "values": {"anisotropy_constant_MJ_per_m3": 0.94, "anisotropy_energy_meV_per_magnetic_atom": 0.6, "easy_axis": "[0.30 −0.01 1]", "hard_axis": "[1 −0.09 0.04]", "direction_is_clear_of_the_known_error": true, "orbital_moments_μB": {"spins along [0.30 −0.01 1]": {"Ru": -0.015, "O1": 0.004, "O2": 0.005, "O3": 0.004}, "spins along [0.28 1 0.05]": {"Ru": -0.009, "O1": 0.003, "O2": 0.002, "O3": 0.007}}}, "ground_state": {"method": "r²SCAN", "program": "dft", "energy_above_hull_meV_per_atom": 0, "magnetic_order": "antiferromagnetic"}, "notes_on_the_results": {"notes": ["In the calculated order, spins are opposed in 2/3 of the Ru–Ru pairs at 4.99 Å and in none at 5.04 Å. The real crystal's pattern can be another.", "Spin–orbit coupling is added to the collinear state by second variation. In r²SCAN the spin moments within atomic spheres are Ru ±1.59, O1 ±0.11, O2 ±0.12, O3 ±0.11 μB. Without spin–orbit coupling, and on a rough k-mesh, the gap is about 1.5 eV.", "The easiest direction is [0.30 −0.01 1]. Spins along [0.28 1 0.05] cost 0.60 meV per magnetic atom more, and along [1 −0.09 0.04], the hardest, 0.67. The barrier between the first two is K = 0.94 MJ/m³. The order has less symmetry than the crystal, and this is for the domain whose spins are reversed by the shortest step along [1 −1 0] and kept by that along [110].", "In meV per magnetic atom, the energy along [0.28 1 0.05] less that along [0.30 −0.01 1] is made of +0.60 from spin–orbit coupling in second variation and +0.00 from the dipolar fields between the atoms (without a sample's shape). Half the change in each element's spin–orbit energy is Li +0.00, Al +0.00, Ru +0.58, O +0.03. That splits what two elements cause together equally between them, and would add up to the first part if second order were exact.", "Orbital moments are means over a site's atoms, projected on orthogonalised (Löwdin) atomic orbitals, in second variation, and positive where parallel to the atom's spin.", "The dipolar part is summed over the spin density of the run without spin–orbit coupling. It leaves out each atom's field on itself, taking an atom to be all the points that lie nearest to it.", "In its projected form, r²SCAN sees the spin density only along the direction that is being tested, so a tilt of the spins away from that direction has no exchange field.", "The finest k-mesh has 480 points, with a smearing of 0.05 eV. The directions are compared by their free energies at that smearing. The PAW data and the cutoff, of 594 eV, are the defaults of the DFT code.", "The remaining notes are on the crystal's structure and ground state.", "Without a U, the gap in r²SCAN of a compound with moments on an open d shell can be several times too narrow.", "The ground state leaves out spin–orbit coupling, which is strong on Ru, and can change or remove the moments, and with them the order and any gap."]}, "run_times": {"this_property": ["r²SCAN single point (24 atoms, 60 k-points, spin-polarised): 54 s on 4 vCPUs (Intel Xeon).", "NumPy and SciPy, dipolar sum over the spin density: 20 s on 4 vCPUs (Intel Xeon).", "r²SCAN single point with force-theorem magnetic anisotropy, continued from the converged state, 2 runs (24 atoms, 60 k-points, spin-polarised): 3.1 min and 16 min (480-point k-mesh for the non-self-consistent bands) on 4 vCPUs (Intel Xeon).", "Together these used 83 vCPU-minutes."]}}